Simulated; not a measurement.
{"formula": "BaAl4Se7", "space_group": "Pc", "property": "the gap's shift by zero-point motion and by warming, and its slope", "method": {"name": "the gap with temperature, starting from the crystal as relaxed in r²SCAN+rVV10", "program": "VASP 6.6.1; our DFT code; the learned potential PET-OMAD; the learned potential PET-MAD", "settings": {"functional": "r2SCAN"}, "run_in": "r²SCAN", "in_general": "Second-order perturbation theory (Allen, Heine and Cardona, non-adiabatic) shifts the ground state's band edges by PBEsol's or r²SCAN's harmonic phonons, corrected for long polar waves. Thermal expansion comes from a learned potential, which relaxes the crystal itself, and its effect from the ground state's method. Anharmonicity, spin–orbit coupling and excitons are omitted. PBE's zero-point shifts mostly lie within 25% of measured ones (Miglio and others, 2020), and slopes are usually too gentle. A run that names no functional takes r²SCAN where the tool allows that for the crystal, and otherwise PBEsol. In our tests on 15 crystals, r²SCAN's zero-point shifts were 40% over measured ones at the median. PBEsol's shifts are ABINIT's or Quantum ESPRESSO 7.5's, with our own pseudopotentials. r²SCAN's are VASP's, from displaced supercells. Our scripts join the sums and work out α, the expansion, supercells' force constants and, outside ABINIT, the longest waves."}, "caution": "Some of these results are doubtful; see the notes after them.", "structure": {"cell": {"a": 7.652, "b": 6.523, "c": 14.704, "beta": 121.17}, "sites": [["Ba", "2a", 0, 0.1444, 0], ["Al", "2a", 0.0739, 0.3452, 0.3184], ["Al", "2a", 0.3296, 0.1345, 0.8209], ["Al", "2a", 0.559, 0.338, 0.3051], ["Al", "2a", 0.5652, 0.4882, 0.0445], ["Se", "2a", 0.0025, -0.0003, 0.2673], ["Se", "2a", 0.2393, 0.394, 0.5025], ["Se", "2a", 0.2402, 0.4791, 0.739], ["Se", "2a", 0.4703, 0.0125, 0.2253], ["Se", "2a", 0.5596, 0.1358, 0.0061], ["Se", "2a", 0.7481, 0.4745, 0.7401], ["Se", "2a", 0.7788, 0.3522, 0.4913]], "relaxed_in": "r²SCAN+rVV10", "starting_structure": "a measured one from the Crystallography Open Database"}, "values": {"zero-point_shift_of_the_gap_with_r²SCAN's_phonons_in_meV": null, "shift_of_the_gap_at_300_K_from_the_static_crystal's_with_r²SCAN's_phonons_in_meV": null, "change_of_the_gap_with_temperature_near_300_K_with_r²SCAN's_phonons_in_meV/K": null, "change_of_the_gap_with_temperature_near_300_K_at_a_fixed_lattice_with_r²SCAN's_phonons_in_meV/K": null, "zero-point_shift_of_the_gap_at_a_fixed_lattice_with_r²SCAN's_phonons_in_meV": null, "shift_of_the_gap_at_300_K_at_a_fixed_lattice_with_r²SCAN's_phonons_in_meV": null, "band_gap_at_300_K_with_r²SCAN's_phonons_in_eV": null, "Fröhlich_coupling_α_of_the_more_strongly_coupled_carrier_with_r²SCAN's_phonons": null}, "notes_on_the_results": {"notes": ["The gap with temperature, by the non-adiabatic theory of Allen, Heine and Cardona in VASP, with r²SCAN's electrons and harmonic phonons in the ground state's own cell: not settled. In r²SCAN a phonon branch is imaginary or nearly so between the wave vectors that were calculated. Either the crystal is close to a distortion or the interpolation fails, and harmonic averages can't be trusted. What was calculated follows, but may be far off, and counts as no value. Relaxed again in this calculation, the atoms move by up to 0.01 Å. Between the ground state's band edges this calculation has a gap of 2.93 eV.", "At a fixed lattice, zero-point motion moves the valence edge (at the zone-boundary point k = (0, 0.5, 0)) by +112 meV and the conduction edge (at the zone-boundary point k = (0, 0.5, 0)) by −66, and so the gap by −179. At 300 K these are +284, −147 and −431 meV.", "For comparison, the long-range field of polar phonons alone would bind a hole by 69 meV (α = 4.1, with ⟨√m⟩² = 1.5 electron masses), and an electron by 36 meV (α = 2.1, with ⟨√m⟩² = 0.4 electron masses). That is Fröhlich's αħω, with ε∞ = 5.3, ε₀ = 12.3 and a mean polar phonon of 17 meV. The Born charges and ε∞ are by perturbation theory in our DFT code, with r²SCAN.", "The phonons' mean energy is 24 meV. The atoms' root mean square displacements along one axis at 0 and 300 K are, in pm: Al 5.3 and 11.7; Se 4.8 and 14.0; Ba 5.6 and 21.2.", "The crystal distorts, or has imaginary modes at rest or under a slight strain, in the learned potential PET-OMAD, which relaxes the structure in place of DFT. The thermal expansion is left out, since in the learned potential PET-MAD, which relaxes the structure in place of DFT, some modes change so steeply with strain that the approximation fails by 300 K, as it does near a soft mode or in a very anharmonic crystal. Taken at face value it gives a mean linear coefficient of 12.9 × 10⁻⁶/K.", "Without the expansion there are no totals. At a fixed lattice, the gap changes by −1.111 meV/K near 300 K. None of these shifts is settled.", "The phonons were calculated in one supercell, of 96 atoms and with one wave vector for its electrons, and interpolated to a mesh of 10×12×6, with a correction for longer polar waves. Halving that mesh moves the shifts at 0 and 300 K by 30 and 12 meV, and the slope by 0.17 meV/K, so they are rough. Another valley lies close to the conduction edge, and may shift differently. The sum's broadening, of 20 meV, makes the polar phonons' part of the slope a tenth or two too steep. The interpolation has the atoms' dipoles but not their quadrupoles, which overstates the piezoelectric coupling to sound, and can steepen the gap's fall by a few hundredths of a meV/K. Some phonons come out imaginary or next to zero from the interpolation, and the imaginary ones are left out. Ba moves so far that anharmonicity, which is left out, probably matters at 300 K.", "A second run, in a wider supercell, could outlast the 20 hours that a run is given here."]}, "run_times": {"this_calculation": ["Our DFT code, r²SCAN single point (24 atoms, 24 k-points): 28 s on 4 vCPUs (AMD EPYC).", "Our DFT code, r²SCAN DFPT permittivity and Born charges with their ground state (24 atoms, 24 k-points, further k-points of its own for the field's response): 69 s on 16 vCPUs (AMD EPYC).", "The learned potential PET-OMAD, relaxation, and quasi-harmonic phonons in supercells (24-atom unit cell): 3.2 min on 16 vCPUs (AMD EPYC).", "The learned potential PET-MAD, relaxation, and quasi-harmonic phonons in supercells (24-atom unit cell): 4.2 min on 16 vCPUs (AMD EPYC).", "Our DFT code, r²SCAN+rVV10 single point with band energies, 6 runs (24 atoms, 18 k-points): from 9 s (bands at 5 k-points) to 46 s (bands at 15 k-points) on 16 vCPUs (AMD EPYC), summing to 1.8 min."]}}